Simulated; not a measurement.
{"formula": "SiC", "space_group": "R3m", "property": "point defect", "of": {"defect": "C vacancy", "site": ["C", "3a", 0, 0, 0.2395]}, "method": {"name": "r²SCAN supercell at one k-point, searched from several starting structures in PBEsol, corrected for its size, and set against HSE06's band edges", "program": "VASP 6.6.1, with our DFT code for the band edges and the permittivity, and pydefect 0.10.1 for the correction", "known_error": "Seven anion vacancies' levels were 0.6 eV from measured ones on average; formation energies were 0.5 eV off for Schottky and Frenkel pairs, nearly all in halides, and a like calculation of neutral oxygen vacancies was 0.8 eV off."}, "notes": ["The remaining notes are on the crystal's structure and ground state.", "The gap in r²SCAN is typically 20 to 30% too narrow, by our tests."], "caution": "Some of these results are doubtful; see the notes after them.", "values": {"host_band_gap_eV": 2.61, "stable_charges": [2, 1, 0], "transition_levels": [{"charges": "+2/+1", "above_valence_band_eV": 1.49, "below_conduction_band_eV": 1.12}, {"charges": "+1/0", "above_valence_band_eV": 1.8, "below_conduction_band_eV": 0.81}], "formation_energy_with_fermi_level_at_valence_band_top_eV": {"+2": 0.81, "+1": 2.3, "0": 4.1, "-1": 7.0, "-2": 10.06}, "formation_energy_with_fermi_level_in_mid_gap_eV": 3.42, "growth_for_these_energies": {"favours_the_defect": "most", "chemical_potentials_from_elements_at_0_K_eV": {"C": -0.6}, "in_equilibrium_with": ["elemental Si"]}, "opposite_growth": {"chemical_potentials_from_elements_at_0_K_eV": {"C": 0.0}, "in_equilibrium_with": ["elemental C"], "adds_to_formation_energy_eV": 0.6}, "unpaired_electrons": {"+2": 0, "+1": 1, "0": 0}, "capture_of_a_carrier": {"charge_before": 1, "captures": "hole", "zero_phonon_line_eV": 1.49, "relaxation_energy_eV": 0.53, "mean_phonon_energy_meV": 66, "huang_rhys_factor": 8.0, "classical_barrier_to_nonradiative_capture_eV": 0.43, "emission_peak_if_radiative_eV": 0.96, "emission_width_at_300_K_eV": 0.48}}, "structure": {"cell": {"a": 3.079, "c": 60.41}, "sites": [["Si", "3a", 0, 0, 0], ["Si", "3a", 0, 0, 0.0834], ["Si", "3a", 0, 0, 0.2083], ["Si", "3a", 0, 0, 0.2917], ["Si", "3a", 0, 0, 0.4584], ["Si", "3a", 0, 0, 0.5833], ["Si", "3a", 0, 0, 0.7084], ["Si", "3a", 0, 0, 0.8333], ["C", "3a", 0, 0, 0.0312], ["C", "3a", 0, 0, 0.1146], ["C", "3a", 0, 0, 0.2395], ["C", "3a", 0, 0, 0.3229], ["C", "3a", 0, 0, 0.4896], ["C", "3a", 0, 0, 0.6147], ["C", "3a", 0, 0, 0.7397], ["C", "3a", 0, 0, 0.8646]], "relaxed_in": "r²SCAN", "starting_structure": "a measured one from the Crystallography Open Database"}, "ground_state": {"method": "r²SCAN", "program": "our DFT code", "energy_above_hull_meV_per_atom": 0, "magnetic_order": "none"}, "notes_on_the_results": {"notes": ["Charges from +4 to −2 were calculated, in a supercell of 144 atoms whose images lie 9.2 Å apart. There, at one mean-value k-point, away from Γ, VASP relaxed 19 defect structures with PBEsol, and then, with r²SCAN, the best at each charge that the defect held. A relaxation stops, often at its first step in the second functional, once it is predicted to gain under 4 meV more in the first or 8 meV in the second, and that gain is counted. One that runs out of steps may have up to 50 meV left. The size correction (after Kumagai and Oba) uses a static permittivity of 9.8 to 10.1 by axis. Of three sites it is on the one that is lowest at a charge of +4, by 0.01 and 0.15 eV in PBEsol. Its other charges were started only there, and on another site its levels may differ. Of the eight sites that C has, only three were calculated.", "Aligned by the mean electrostatic potential, HSE06's valence-band top lies 0.49 eV below r²SCAN's, and its conduction-band bottom 0.02 eV above r²SCAN's, whose gap is 2.10 eV with the supercell's settings. Unless it is said below, a deep level stays put while those edges move, so its depth changes by that edge's shift.", "No negative state was found to be stable in the gap (though the crossing (0/−1) lies only 0.29 eV inside the conduction band).", "At a charge of +2, its 4 nearest Si (at first 1.89 Å away) move about 0.15 Å outwards. At a charge of +1, with one unpaired electron and 52% of the atoms' spin on three Si, its 4 nearest Si (at first 1.89 Å away) move about 0.05 Å outwards. At a charge of 0, its 4 nearest Si (at first 1.89 Å away) move about 0.05 Å inwards.", "At a charge of +1 the defect can capture a hole from the valence-band top, which frees 1.49 eV. The atoms then move, by 1.7 amu^½ Å in mass-weighted distance, and give 0.53 eV to phonons, so the emission peaks at 0.96 eV. Of that relaxation, 0.07 eV is the correction for the cell's size, mostly for the ions' polarisation beyond it. The motion and its forces are only those within the cell. By the forces that set off that motion, the phonons' mean energy is 66 meV, and so the Huang–Rhys factor is 8.0. That makes the band 0.44 eV wide at half its height in the cold, and 0.48 eV at 300 K. The two states' parabolas cross 0.43 eV up, which is the classical barrier to capture without light. Any error in HSE06's gap passes into these energies. Stiff modes rule the phonons' mean energy, so the Huang–Rhys factor is a lower bound. In our tests in GaN, this method's emission peaks were 0.15 to 0.9 eV too low.", "At a charge of −1 and −2, where it isn't stable, the last carriers may be the band's own, which only so small a cell holds near the defect. HSE06 often makes so wide a gap too narrow, by a few tenths of an eV or, in the widest, by over 2 eV, so levels may lie further from one edge or both than is given, and one just inside the true gap may be missed. The edges' error also passes into the formation energies of charged states, and of those with a shallow or localised carrier."]}, "run_times": {"this_property": ["Our DFT code, r²SCAN single point (16 atoms, 64 k-points): 6 s on 4 vCPUs (Intel Xeon 6975P-C).", "Our DFT code, HSE06 single point with band energies (16 atoms, 64 k-points, bands at 1 k-point): 32 s on 16 vCPUs (Intel Xeon).", "Our DFT code, r²SCAN single point with band energies (16 atoms, 121 k-points, bands at 4 k-points): 5 s on 4 vCPUs (AMD EPYC 9R45).", "Our DFT code, r²SCAN DFPT Γ-point phonons, permittivity and Born charges with their ground state (16 atoms, 64 k-points, further k-points of its own for the field's response): 25 s on 16 vCPUs (AMD EPYC).", "pydefect, finite-size charge corrections, 22 runs: 2 to 3 s each on 4 vCPUs, summing to 47 s.", "Its runs, timed or not, include those on the perfect crystal, and any on an element, but not those behind its hull of competing phases."]}}